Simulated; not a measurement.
{"formula": "LiAlTe2", "space_group": "I-42d", "property": "point defect", "of": {"defect": "Ho on Li's site"}, "method": {"name": "r²SCAN+rVV10 supercell at one k-point, searched from several starting structures in PBEsol, corrected for its size, and set against HSE06's band edges, with the 4f electrons of Ho held in the core, as many as Ho³⁺ has", "program": "VASP 6.6.1, with our DFT code for the band edges and the permittivity, and pydefect 0.10.1 for the correction", "known_error": "This sort of defect wasn't checked systematically, but donors' levels deeper than 0.1 eV were 0.4 eV from measured ones on average, and anion vacancies' 0.6 eV; any level at which the 4f shell of Ho gains or loses an electron is missing, and so is any charge that needs one; formation energies were 0.5 eV off for Schottky and Frenkel pairs, nearly all in halides, and a like calculation of neutral oxygen vacancies was 0.8 eV off."}, "notes": ["Charges from +2 to −4 were calculated, in a supercell of 48 atoms whose images lie 11.6 Å apart. There, at one mean-value k-point, away from Γ, VASP relaxed 28 defect structures with PBEsol, and then, with r²SCAN+rVV10, the best at each charge that the defect held. A relaxation stops, often at its first step in the second functional, once it is predicted to gain under 4 meV more in the first or 8 meV in the second, and that gain is counted. One that runs out of steps may have up to 50 meV left. The size correction (after Kumagai and Oba) uses a static permittivity of 7.4 to 8.0 by axis.", "Only the nearest neighbours are listed, so longer bonds may be left out.", "The remaining notes are on the crystal's structure and ground state.", "The gap in r²SCAN+rVV10 is typically 20 to 30% too narrow, by our tests.", "With spin–orbit coupling a gap in r²SCAN+rVV10 is usually too narrow, so it needn't be nearer the real one than the gap without."], "caution": "Some of these results are doubtful; see the notes after them.", "values": {"stable_charges": null, "transition_levels": null, "formation_energy_with_fermi_level_at_valence_band_top_eV": null, "formation_energy_with_fermi_level_in_mid_gap_eV": null}, "structure": {"cell": {"a": 6.35, "c": 11.766}, "sites": [["Li", "4a", 0, 0, 0], ["Al", "4b", 0, 0, 0.5], ["Te", "8d", 0.2669, 0.25, 0.125]], "relaxed_in": "r²SCAN+rVV10", "starting_structure": "a measured one from the Crystallography Open Database"}, "ground_state": {"method": "r²SCAN+rVV10", "program": "our DFT code", "energy_above_hull_meV_per_atom": 0, "magnetic_order": "none"}, "notes_on_the_results": {"notes": ["The band edges are HSE06's, by our DFT code, 3.1 eV apart. Aligned by the mean electrostatic potential, HSE06's valence-band top lies 0.28 eV below r²SCAN+rVV10's, and its conduction-band bottom 0.15 eV above r²SCAN+rVV10's, whose gap is 2.66 eV with the supercell's settings. These values leave out spin–orbit coupling, which narrows the ground state's gap by 0.22 eV. Unless it is said below, a deep level stays put while those edges move, so its depth changes by that edge's shift.", "The defect's levels aren't settled, since at a charge of −4 the whole cell rearranged. Started from the same rearrangement, the perfect supercell gains nothing that matters in PBEsol, so the rearrangement is the defect's own, and reaches too far for this cell.", "The study goes on without counting those runs of the defect, so none of the numbers below is settled. That leaves no calculated state at a charge of −4, though one there may be stable. It may lie far lower, so any formation energy below may be far too high, and any charge beyond those that were calculated is a guess. As the Fermi level rises through the gap, the defect's charge goes from +2 to +1, then 0, then −1, then −2. (+2/+1) lies 1.74 eV above the valence-band top and 1.34 eV below the conduction-band bottom. (+1/0) lies 1.97 eV above the valence-band top and 1.11 eV below the conduction-band bottom. (0/−1) lies 2.69 eV above the valence-band top and 0.39 eV below the conduction-band bottom. (−1/−2) lies 2.89 eV above the valence-band top and 0.19 eV below the conduction-band bottom.", "At a charge of +2, it has 4 Te at 2.94 to 2.97 Å, where Li had 4 Te at 2.75 Å, and lies 0.4 Å off the site. At a charge of +1, with one unpaired electron and 67% of the atoms' spin on one Ho, it has 6 Te at 2.93 to 3.48 Å, where Li had 4 Te at 2.75 Å, and lies 1.2 Å off the site. At a charge of 0, it has 5 Te at 2.87 to 3.46 Å and 1 Al at 2.96 Å, where Li had 4 Te at 2.75 Å, and lies 1.4 Å off the site, and one Te atom has moved 0.9 Å away from the defect's site. At a charge of −1, with one unpaired electron and 48% of the atoms' spin on one Ho, it has 2 Al at 2.90 to 3.10 Å, 5 Te at 2.93 to 3.50 Å and 1 Li at 3.52 Å, where Li had 4 Te at 2.75 Å, and lies 1.4 Å off the site, and one Al atom has moved 1.5 Å towards the defect's site. At a charge of −2, it has 2 Al at 2.87 to 2.93 Å, 4 Te at 2.93 to 3.26 Å and 1 Li at 3.51 Å, where Li had 4 Te at 2.75 Å (of which 1 Te is now 3.51 Å away), and lies 1.4 Å off the site, and one Al atom has moved 1.5 Å towards the defect's site.", "Formation energy, not settled: 2.40 eV with the Fermi level in mid-gap (−0.68 eV at the valence-band top and 2.44 eV at the conduction-band bottom), under the conditions of growth that favour the defect most, with chemical potentials, counted from the elements at 0 K, of −2.83 eV for Ho and −1.54 eV for Li, in equilibrium with elemental Al, solid Al₇Te₁₀ from the Materials Project and solid Ho₂Te₃ from the Materials Project. Where the energy is below zero, the defect would form until it had moved the Fermi level.", "At a charge of +1 the defect can capture a hole from the valence-band top, which frees 1.74 eV. Its luminescence isn't settled, since its levels aren't, so these numbers are only for information. The atoms then move, by 14.9 amu^½ Å in mass-weighted distance, and give 0.27 eV to phonons, so the emission peaks at 1.47 eV. By the forces that set off that motion, the phonons' mean energy is 17 meV, and so the Huang–Rhys factor is 16. That makes the band 0.16 eV wide at half its height in the cold, and 0.28 eV at 300 K. The two states' parabolas cross 2.0 eV up, which is the classical barrier to capture without light. Any error in HSE06's gap passes into these energies.", "At a charge of −2 and −4 at least one starting structure didn't settle, or rearranged the whole cell, and is left out. The 4f electrons of Ho are held in the core, so any band edge, level or trapping that they would bring is left out. That near the conduction-band bottom, and at so high a charge, (−1/−2) may not lie in the gap at all, given the error of the correction for the cell's size.", "These further numbers aren't settled. A state at a charge of −4 isn't counted, since the whole cell rearranged. If it is counted, then by r²SCAN+rVV10's own states, at +2, +1, 0, −1, −2, −3 and −4, the uncounted state at a charge of −4 misses being stable by 0.42 eV."]}, "run_times": {"this_property": ["Our DFT code, r²SCAN single point, 2 runs (8 atoms): 8 s (36 k-points) and 10 s (200 k-points) on 4 vCPUs (AMD EPYC).", "Our DFT code, r²SCAN single point with band energies, 2 runs (8 atoms, 36 k-points): 7 s (bands at 10 k-points) and 14 s (bands at 49 k-points) on 4 vCPUs (AMD EPYC).", "Our DFT code, HSE06 single point with band energies (8 atoms, 75 k-points, bands at 4 k-points): 49 s on 16 vCPUs (AMD EPYC).", "Our DFT code, r²SCAN single point with band energies (8 atoms, 75 k-points, bands at 4 k-points): 7 s on 4 vCPUs (AMD EPYC).", "Our DFT code, r²SCAN DFPT Γ-point phonons, permittivity and Born charges with their ground state (8 atoms, 75 k-points, further k-points of its own for the field's response): 36 s on 16 vCPUs (AMD EPYC).", "pydefect, finite-size charge corrections, 30 runs: 2 to 3 s each on 4 vCPUs (AMD EPYC), summing to 77 s.", "Its runs, timed or not, include those on the perfect crystal, and any on an element, but not those behind its hull of competing phases."]}}